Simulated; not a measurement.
{"formula": "ScGa7N8", "space_group": "Cm", "property": "surface energy and band edges", "of": {"face": "(1 1 0)", "terminations": ["ScGa, with 2 N at 1.16 Å beneath it as cut", "2 Ga, with 2 N at 0.51 Å and 2 N at 0.95 Å beneath it as cut"]}, "method": {"name": "r²SCAN on a slab, with HSE06 for the band edges that are marked so", "program": "dft", "known_error": "We haven't tested such a face's values against measurement."}, "notes": ["The surface stress is rough: in our test on one face of a metal, it went from 0.8 to 1.9 N/m with the mesh and the thickness.", "The cut breaks 10.5 Ga–N (1.96 to 1.98 Å) and 5.2 Sc–N (2.04 to 2.07 Å) bonds per nm², for the two new faces together.", "The slab's two sides differ, so its energy and stress are their means, and any pair of numbers is in the order of the terminations.", "The slab is bare and stoichiometric. A learned potential (PET-OMat) chose its cut and starting positions, from which r²SCAN relaxed it, with its middle held. A reconstruction may have been missed.", "The remaining notes are on the crystal's structure and ground state.", "The gap in r²SCAN is typically 20 to 30% too narrow, by our tests."], "caution": "Some of these results are doubtful; see the notes after them.", "structure": {"cell": {"a": 10.434, "b": 6.445, "c": 7.64, "beta": 133}, "sites": [["Sc", "2a", 0, 0, 0], ["Ga", "2a", 0.0884, 0, 0.6671], ["Ga", "2a", 0.504, 0, 0.0043], ["Ga", "2a", 0.5812, 0, 0.6645], ["Ga", "4b", 0.2518, 0.2526, 0.5012], ["Ga", "4b", 0.338, 0.248, 0.1709], ["N", "2a", 0.1984, 0, 0.9997], ["N", "2a", 0.2771, 0, 0.6679], ["N", "2a", 0.6937, 0, 0.0023], ["N", "2a", 0.7623, 0, 0.6538], ["N", "4b", 0.027, 0.2599, 0.1763], ["N", "4b", 0.4406, 0.2518, 0.5021]], "relaxed_in": "r²SCAN", "starting_structure": "an ordered model of a disordered alloy, made by putting other elements into a structure from the Materials Project or the Crystallography Open Database and relaxing it with the learned potential PET-OMat", "slab": {"atoms": 80, "thickness_A": 24.6, "surface_cell": {"a": 6.13, "b": 6.45, "gamma": 74.7}}}, "values": {"mean_surface_energy_J_per_m2": 2.55, "ionisation_energy_eV": null, "electron_affinity_eV": null, "mean_tensile_surface_stress_averaged_over_directions_N_per_m": 0.7, "outer_atoms_move_out_from_slab_middle_A": [{"Sc": -0.23, "Ga": -0.18}, {"Ga": -0.35}]}, "ground_state": {"method": "r²SCAN", "program": "dft", "energy_above_hull_meV_per_atom": 71, "magnetic_order": "none"}, "notes_on_the_results": {"notes": ["Once relaxed, the slab seems to have an electric field inside, which tilts its levels from one face to the other. So its levels are unreliable, and aren't given as values.", "Relaxing forms new Sc–N bonds of 2.10 Å in place of severed ones.", "It moves Sc atoms by up to 1.2 Å, so the values are of a face that has rearranged, and may no longer end as it was cut.", "The slab has no gap, because its faces have states of their own or charge passes between them. Moments or a larger reconstruction could open a gap and lower the energy."]}, "run_times": {"this_property": ["The learned potential PET-OMat, first guess at the structure, which DFT may not use (16 atoms): 9 s on 4 vCPUs (AMD EPYC).", "The learned potential PET-OMat, screening and relaxations of candidate slabs, 4 runs (at most 128 atoms): from 50 s (1 face) to 6.5 min (14 faces) on 16 vCPUs, summing to 11 min.", "r²SCAN single point, 21 runs: from 12 s (48 atoms, 16 k-points, cell with vacuum) to 6.2 min (80 atoms, 81 k-points, cell with vacuum) on 16 vCPUs (AMD EPYC), summing to 31 min.", "r²SCAN single point, 8 runs: from 9 s (16 atoms, 80 k-points) to 30 s (32 atoms, 16 k-points, cell with vacuum) on 4 vCPUs (AMD EPYC), summing to 2.4 min.", "r²SCAN relaxation in a fixed cell, 9 runs (cell with vacuum): from 13 s (32 atoms, 9 k-points, 4 steps) to 3.0 min (80 atoms, 36 k-points, 5 steps) on 16 vCPUs (AMD EPYC), summing to 7.5 min.", "r²SCAN single point with band energies, 3 runs (cell with vacuum): from 28 s (48 atoms, 16 k-points, bands at 13 k-points) to 1.8 min (96 atoms, 8 k-points, bands at 17 k-points) on 16 vCPUs (AMD EPYC), summing to 2.7 min.", "r²SCAN single point with band energies (16 atoms, 45 k-points, bands at 1 k-point): 9 s on 4 vCPUs (AMD EPYC).", "HSE06 single point (16 atoms, 45 k-points): 13 s on 16 vCPUs (AMD EPYC).", "HSE06 single point, 4 runs (cell with vacuum): from 96 s (32 atoms, 4 k-points) to 44 min (48 atoms, 16 k-points) on 16 vCPUs (AMD EPYC), summing to 66 min.", "Together these used 32 vCPU-hours.", "These runs were for 7 cuts of its faces together."]}}